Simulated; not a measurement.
{"reaction": "Ta(NMe2)3 → Ta(NMe2)2 + NMe2", "what": "Loss of NMe2 from tris(dimethylamido)tantalum as a radical, in the gas", "ligands": {"NMe2": "dimethylamido"}, "about": "Each species is calculated as one uncharged molecule in vacuum, in its lowest form found, whatever its form in a real solid, liquid or vapour. Molecules are chosen to fill series, and some have never been made.", "series": ["Loss of NMe2 from M(NMe2)3 as a radical, in the gas", "Loss of X from TaX3 as a radical, in the gas", "Loss of NMe2 from Ta(NMe2)ₙ as a radical, in the gas"], "method": {"program": "The DFT code, in Gaussian basis sets, with all electrons and scalar relativity (X2C).", "structures": "Shapes, conformers and spins were searched with the learned potential OrbMol-v2. The lowest few of each spin were then relaxed in PBE0-D3(BJ), which also gave the harmonic vibrations. That used x2c-TZVPPall on C and H, and the energies' basis on other atoms.", "energies": "Single points on those structures, each with a search for lower electronic states, in x2c-TZVPPall (quadruple zeta from K on) with added diffuse functions, and with no counterpoise correction. Open shells are unrestricted, and so is a singlet where that lowers it. Each species has the spin that is lowest in ωB97M-V, which is the main method. ωB97M(2) is a double hybrid. Its second-order term can fail badly for a partly filled d shell, above all in the first row.", "CCSD(T)": "On restricted Hartree–Fock orbitals, in x2c-TZVPPall, plus MP2's change on going to x2c-QZVPPall with added diffuse functions. Hf to Hg instead have cc-pwCVTZ-PP and cc-pwCVQZ-PP, with core potentials. The valence is correlated, with any shells just under it, and the rest is frozen. It isn't extrapolated to a complete basis.", "thermal_terms": "An ideal gas at 1 bar, of rigid rotors with PBE0-D3(BJ)'s unscaled harmonic vibrations. The entropy of modes under about 100 cm⁻¹ is damped by Grimme's formula. Only one conformer counts, so entropies and free energies of floppy molecules are rough. All the methods share these terms, and the spin–orbit shift.", "charges_and_bond_orders": "Intrinsic charges and spin populations come from the DFT code's own form of intrinsic atomic orbitals, and bond orders are Wiberg–Mayer indices in similar orbitals.", "spin_orbit_coupling": "Its shift is that of self-consistent two-component PBE0, in a triple-zeta basis with spin–orbit core potentials on heavy atoms. A light degenerate radical has its first-order lowering instead, and a free F, Cl or Br atom has its hydride's shift plus that lowering (an atom's from the DFT code's built-in PBE atom)."}, "check_against_measurements": "This reaction counts as unchecked, as the check had too few cases like it. On 30 measured transition metals' bond enthalpies (nearly all to F, Cl or methyl, and none of them to Zr or Hf), ωB97M-V is off by a mean of 18 kJ/mol (4.8%), and passes the marks that were set beforehand.", "check_of_the_search": "Of 139 random reactions that were searched again, with 2.5 times the effort and other random starts, 0 of 263 species and 2 of 32 saddles came out over 4 kJ/mol lower. The largest fall in a barrier was 41 kJ/mol (13%). The reaction enthalpies moved by a mean of 0.1 kJ/mol (0.04%). That leaves out 1 whose repeat hadn't ended.", "products_less_reactants": {"enthalpy_at_298_K_kJ_per_mol": {"ωB97M-V": 354.6, "PBE0-D3(BJ)": 349.7, "r²SCAN-D4": 340.5, "ωB97M(2)": 370.6, "CCSD(T)": 367.8}, "agreement": "The 5 values agree on its sign. They span 30 kJ/mol, or 8% of ωB97M-V's.", "its_parts_kJ_per_mol": {"ωB97M-V electronic energy": 372.1, "spin–orbit shift": -4.6, "PBE0-D3(BJ) zero-point energy": -13.7, "heating to 298 K": 0.8}, "PBE0-D3(BJ)_entropy_at_298_K_J_per_mol_K": 187, "ωB97M-V_Gibbs_energy_at_1_bar_kJ_per_mol": {"298 K": 299, "500 K": 260, "700 K": 221}, "D3(BJ)_dispersion's_part_of_PBE0's_value_kJ_per_mol": 18.4}, "the_broken_bond_in_PBE0-D3(BJ)": {"ligand": "NMe2", "distances_Å": {"Ta–N": 1.946}, "bond_order": 1.11, "relaxed_force_constant_N_per_m": 381, "ligand's_intrinsic_charge_e": -0.24, "ligand's_Bader_charge_e": -0.53, "electronic_energy_to_part_the_unrelaxed_fragments_kJ_per_mol": 389, "their_relaxation_afterwards_kJ_per_mol": {"the rest": -21, "the ligand": -2}}, "ceilings_on_the_rate": {"method": "A rough ceiling, as no path was searched: the equilibrium constant, times the rate at which the two products would rejoin if every collision of hard spheres 5 Å across did so, and at most kT/h. A barrier to rejoining, a change of spin or the need to line up makes the real rate lower, perhaps by powers of ten. It's the forward rate alone, in the high-pressure limit, so a small molecule at a reactor's pressure can be far slower, and a surface far faster. The rates aren't checked against measurements, and an error of 10 kJ/mol changes one 8-fold at 300 °C. The methods share their entropies, whose error can be tenfold too, and isn't in the spread.", "200 °C": {"log10_of_the_rate_per_s": {"ωB97M-V": -19.5, "PBE0-D3(BJ)": -18.9, "r²SCAN-D4": -17.9, "ωB97M(2)": -21.2, "CCSD(T)": -20.9}, "spread_across_methods_in_powers_of_ten": 3.3, "in_ωB97M-V": {"set_by": "the products' parting", "ΔH_kJ_per_mol": 353, "log10_of_the_prefactor_of_exp(−ΔH/RT)_per_s": 19.5}}, "300 °C": {"log10_of_the_rate_per_s": {"ωB97M-V": -12.6, "PBE0-D3(BJ)": -12.2, "r²SCAN-D4": -11.4, "ωB97M(2)": -14.1, "CCSD(T)": -13.8}, "spread_across_methods_in_powers_of_ten": 2.7, "in_ωB97M-V": {"set_by": "the products' parting", "ΔH_kJ_per_mol": 352, "log10_of_the_prefactor_of_exp(−ΔH/RT)_per_s": 19.4}}, "400 °C": {"log10_of_the_rate_per_s": {"ωB97M-V": -7.9, "PBE0-D3(BJ)": -7.5, "r²SCAN-D4": -6.8, "ωB97M(2)": -9.1, "CCSD(T)": -8.9}, "spread_across_methods_in_powers_of_ten": 2.3, "in_ωB97M-V": {"set_by": "the products' parting", "ΔH_kJ_per_mol": 351, "log10_of_the_prefactor_of_exp(−ΔH/RT)_per_s": 19.3}}}, "species": [{"species": "Ta(NMe2)3", "name": "tris(dimethylamido)tantalum", "formula": "C6H18N3Ta", "spin": "singlet", "spins_tried": ["singlet", "triplet"], "electronic_energies_of_other_low_spins_over_this_one_kJ_per_mol": {"triplet": {"ωB97M-V": 31.8, "PBE0-D3(BJ)": 15.4, "r²SCAN-D4": 15.6, "ωB97M(2)": 35.6}}, "starts_relaxed": {"by the learned potential": 66, "by DFT, until clearly higher": 2}, "in_PBE0-D3(BJ)": {"bonds_to_the_centre": [{"ligand": "NMe2", "count": 3, "distances_Å": {"Ta–N": 1.946}, "bond_order": 1.11, "relaxed_force_constant_N_per_m": 381, "ligand's_intrinsic_charge_e": -0.24}], "angles_degrees": {"N–Ta–N": [120]}, "centre's_charge_e": {"intrinsic": 0.71, "Bader": 1.61}, "dipole_moment_D": 0.0, "highest_filled_level_eV": -3.54, "orbital_gap_eV": 3.23, "zero_point_energy_kJ_per_mol": 643.3, "entropy_at_298_K_J_per_mol_K": 520, "strongest_harmonic_infrared_bands_[cm⁻¹,km/mol]": [[989, 331], [1307, 140], [2988, 599], [3039, 153], [3103, 128]], "atoms_Å": "Ta 0.000 0.000 0.000; C 0.469 2.773 1.026; N 0.889 1.726 0.126; C 2.035 2.089 -0.672; H -0.358 2.439 1.655; H 1.286 3.060 1.699; H 0.148 3.668 0.477; H 1.832 2.995 -1.257; H 2.281 1.299 -1.385; H 2.916 2.277 -0.045; C -2.731 0.904 0.826; N -1.825 -0.204 0.641; C -2.411 -1.478 0.979; H -2.274 1.841 0.500; H -3.024 1.009 1.880; H -3.641 0.769 0.230; H -3.265 -1.711 0.328; H -1.678 -2.282 0.887; H -2.762 -1.484 2.018; C 2.374 -1.598 -0.878; N 0.937 -1.523 -0.767; C 0.266 -2.690 -1.285; H 2.691 -1.650 -1.928; H 2.760 -2.483 -0.359; H 2.847 -0.728 -0.417; H -0.818 -2.569 -1.241; H 0.527 -2.855 -2.337; H 0.537 -3.592 -0.719"}}, {"species": "Ta(NMe2)2", "name": "bis(dimethylamido)tantalum", "formula": "C4H12N2Ta", "spin": "doublet", "⟨S²⟩_in_ωB97M-V": 0.756, "spins_tried": ["doublet", "quartet"], "electronic_energies_of_other_low_spins_over_this_one_kJ_per_mol": {"quartet": {"ωB97M-V": 39.0, "PBE0-D3(BJ)": 11.8, "r²SCAN-D4": 13.7, "ωB97M(2)": 28.6}}, "starts_relaxed": {"by the learned potential": 66, "by DFT, until clearly higher": 2}, "in_PBE0-D3(BJ)": {"bonds_to_the_centre": [{"ligand": "NMe2", "count": 2, "distances_Å": {"Ta–N": 1.929}, "bond_order": 1.17, "relaxed_force_constant_N_per_m": 393, "ligand's_intrinsic_charge_e": -0.21}], "angles_degrees": {"N–Ta–N": [133]}, "centre's_charge_e": {"intrinsic": 0.42, "Bader": 1.07}, "centre's_intrinsic_spin_population": 1.05, "dipole_moment_D": 0.96, "highest_filled_level_eV": -4.19, "orbital_gap_eV": 3.09, "zero_point_energy_kJ_per_mol": 426.9, "entropy_at_298_K_J_per_mol_K": 428, "strongest_harmonic_infrared_bands_[cm⁻¹,km/mol]": [[943, 143], [1313, 69], [2993, 204], [3026, 176], [3042, 77]], "atoms_Å": "Ta 0.000 0.000 0.000; C -1.917 2.374 -0.711; N -1.564 0.997 -0.531; C -2.633 0.056 -0.802; H -2.743 2.663 -0.049; H -2.230 2.575 -1.744; H -1.060 3.009 -0.484; H -3.486 0.207 -0.130; H -2.281 -0.979 -0.645; H -2.978 0.116 -1.840; C 2.564 -0.678 0.739; N 1.793 0.523 0.483; C 2.522 1.747 0.636; H 1.936 -1.575 0.594; H 3.410 -0.774 0.049; H 2.935 -0.712 1.769; H 3.375 1.792 -0.054; H 2.911 1.855 1.657; H 1.868 2.595 0.429"}}, {"species": "NMe2", "name": "dimethylaminyl radical", "formula": "C2H6N", "smiles": "C[N]C", "spin": "doublet", "⟨S²⟩_in_ωB97M-V": 0.754}], "run_times": ["search over shapes, conformers and spins, with the learned potential OrbMol-v2, 3 runs (9 to 28 atoms): 11 to 335 s each on 4 vCPUs (AMD EPYC).", "PBE0-D3(BJ) relaxations and vibrations, in the DFT code (28 atoms): 885 s on 16 vCPUs (AMD EPYC).", "single points in four functionals, with PBE0's charges and bond orders, in the DFT code, 2 runs (28 atoms): 288 to 913 s each on 16 vCPUs (AMD EPYC).", "PBE0-D3(BJ) relaxations and vibrations, in the DFT code (19 atoms): 1,162 s on 8 vCPUs (AMD EPYC).", "single points in four functionals, with PBE0's charges and bond orders, in the DFT code, 2 runs (19 atoms): 389 to 669 s each on 8 vCPUs (AMD EPYC).", "PBE0-D3(BJ) relaxations and vibrations, in the DFT code (9 atoms): 16 s on 4 vCPUs (AMD EPYC).", "single points in four functionals, with PBE0's charges and bond orders, in the DFT code (9 atoms): 31 s on 4 vCPUs (AMD EPYC).", "PBE0 single points without and with spin–orbit coupling, in the DFT code, 2 runs (19 to 28 atoms): 69 to 257 s each on 8 vCPUs (AMD EPYC).", "CCSD(T) in a triple-zeta basis, and MP2 in a quadruple-zeta one, in the DFT code (28 atoms): 47 s on one H200.", "CCSD(T) in a triple-zeta basis, and MP2 in a quadruple-zeta one, in the DFT code, in which at least one calculation stopped for want of memory (19 atoms): 617 s on 32 vCPUs (AMD EPYC).", "CCSD(T) in a triple-zeta basis, and MP2 in a quadruple-zeta one, in the DFT code (19 atoms): 2,475 s on 60 vCPUs (Intel Xeon).", "PBE0 single points without and with spin–orbit coupling, in the DFT code (9 atoms): 23 s on 4 vCPUs (AMD EPYC).", "CCSD(T) in a triple-zeta basis, and MP2 in a quadruple-zeta one, in the DFT code (9 atoms): 28 s on 8 vCPUs (AMD EPYC).", "PBE0-D3(BJ) single points of the two unrelaxed fragments, in the DFT code (19 atoms): 37 s on 8 vCPUs (AMD EPYC)."]}